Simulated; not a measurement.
{"formula": "CuAlSe2", "space_group": "P-4m2", "property": "Seebeck coefficient against doping and temperature", "of": {"carriers": "holes"}, "method": {"name": "Boltzmann equation at a constant relaxation time, on HSE06's bands with spin–orbit coupling, as our own script fitted them to its levels and r²SCAN's", "program": "The DFT code and BoltzTraP2 26.3.1", "known_error": "In our only tests with gaps over 1 eV in r²SCAN, on three oxides and TiCoSb, whose gaps reach 2.2 eV, it fell short of all 14 measured coefficients, typically by a third."}, "notes": ["BoltzTraP2 interpolated the bands from 196 k-points that symmetry leaves distinct, and misses further points near the edges by about 1 meV.", "Each mass is that of one parabolic band with as many holes and the same conductivity or Seebeck coefficient.", "The values without an axis are for grains of all orientations side by side.", "While one sign of carrier conducts, the coefficient depends on how the relaxation time changes with energy, and not on its length. The second set of values has scattering in proportion to the density of states, which in doped crystals missed measurements by more, nearly always falling short, and sometimes had the wrong sign.", "Doping only moves the Fermi level in the static crystal's bands, which is crude at 10²¹ per cm³. Phonon drag and polarons are left out, and whether the crystal can be so doped or so heated isn't calculated.", "The remaining notes are on the crystal's structure and ground state.", "r²SCAN+rVV10 puts Cu's and Ag's filled d levels too high, so such a compound's gap is typically 0.6 to 1.1 eV too narrow, and can close."], "caution": "Some of these results are doubtful; see the notes after them.", "values": {"net_doping_per_cm3": [1e+18, 1e+19, 1e+20, 1e+21], "seebeck_coefficient_microvolt_per_K": {"300 K": [459, 273, 140, 51], "600 K": [611, 415, 237, 99], "900 K": [691, 494, 303, 143]}, "seebeck_coefficient_with_scattering_by_density_of_states_microvolt_per_K": {"300 K": [355, 170, 55, 17], "600 K": [488, 294, 130, 36], "900 K": [571, 374, 192, 63]}, "seebeck_coefficient_by_axis_microvolt_per_K": {"a": {"300 K": [458, 272, 140, 53], "600 K": [613, 417, 239, 103], "900 K": [695, 498, 307, 148]}, "c": {"300 K": [468, 280, 136, 44], "600 K": [602, 406, 224, 80], "900 K": [668, 471, 279, 110]}}, "conductivity_over_relaxation_time_1e18_per_ohm_m_s": {"300 K": [0.043, 0.42, 3.7, 32], "600 K": [0.036, 0.36, 3.5, 30], "900 K": [0.032, 0.32, 3.2, 28]}, "conductivity_over_relaxation_time_by_axis_1e18_per_ohm_m_s": {"a": {"300 K": [0.054, 0.52, 4.5, 40], "600 K": [0.045, 0.45, 4.3, 38], "900 K": [0.041, 0.41, 4.0, 36]}, "c": {"300 K": [0.022, 0.21, 2.0, 14], "600 K": [0.018, 0.18, 1.7, 13], "900 K": [0.015, 0.15, 1.5, 11]}}, "fermi_level_below_the_valence_band_top_eV": {"300 K": [-0.07, 0.0, 0.09, 0.27], "600 K": [-0.21, -0.09, 0.04, 0.25], "900 K": [-0.39, -0.21, -0.02, 0.22]}, "conductivity_mass_in_electron_masses": {"300 K": [0.65, 0.67, 0.77, 0.89], "600 K": [0.77, 0.78, 0.81, 0.95], "900 K": [0.87, 0.87, 0.89, 1.0]}, "seebeck_mass_in_electron_masses": {"300 K": [0.77, 0.82, 1.2, 1.7], "600 K": [1.2, 1.3, 1.4, 1.8], "900 K": [1.5, 1.5, 1.6, 1.9]}, "highest_power_factor_over_relaxation_time_1e10_W_per_m_K2_s": {"300 K": 9.7, "600 K": 30, "900 K": 56}, "doping_at_that_power_factor_per_cm3": {"300 K": 4e+20, "600 K": 7e+20, "900 K": 1e+21}, "seebeck_coefficient_at_that_power_factor_microvolt_per_K": {"300 K": 80, "600 K": 116, "900 K": 143}, "with_a_coefficient_of_at_least_100_microvolt_per_K": {"highest_power_factor_over_relaxation_time_1e10_W_per_m_K2_s": {"300 K": 9.2}, "doping_at_that_power_factor_per_cm3": {"300 K": 3e+20}, "seebeck_coefficient_at_that_power_factor_microvolt_per_K": {"300 K": 100}}, "gap_of_these_bands_eV": 2.05}, "structure": {"cell": {"a": 3.868, "c": 5.691}, "sites": [["Cu", "1a", 0, 0, 0], ["Al", "1b", 0.5, 0.5, 0], ["Se", "2g", 0, 0.5, 0.2667]], "relaxed_in": "r²SCAN+rVV10", "starting_structure": "a calculated one from the Alexandria database"}, "ground_state": {"method": "r²SCAN+rVV10", "program": "dft", "energy_above_hull_meV_per_atom": 100, "magnetic_order": "none"}, "notes_on_the_results": {"notes": ["The bands are r²SCAN's, corrected by a fit to HSE06's own levels at 63 k-points. Near the edges the fit misses a point that is left out of it by about 2 meV, on average.", "The bands have a gap of 2.05 eV, against a gap of 1.51 eV in r²SCAN with spin–orbit coupling.", "Within 0.3 eV of their top, the valence bands have maxima at Γ (one valley) and at Γ (one valley, 0.14 eV lower).", "The highest power factor is sought among the dopings of 10¹⁷ to 10²¹ per cm³ that give the coefficient the carriers' own sign, and leave the Fermi level within 0.5 eV of the gap. At 900 K it is still rising at one of those limits. At 300 K its coefficient is under 100 μV/K in size, so the carriers' own conduction of heat would leave a poor thermoelectric.", "The remaining notes are on the crystal's structure and ground state.", "The crystal lies 100 meV per atom above another structure of this formula, a measured one (COD 1542202) in space group I-42d."]}, "run_times": {"this_property": ["r²SCAN single point, 2 runs (4 atoms): 10 s (100 k-points) and 10 s (490 k-points) on 4 vCPUs (AMD EPYC).", "r²SCAN single point with band energies, 2 runs (4 atoms, 100 k-points): 4 s (bands at 3 k-points) and 6 s (bands at 88 k-points) on 4 vCPUs (AMD EPYC).", "r²SCAN+SOC single point with band energies, 5 runs (4 atoms, 100 k-points): from 8 s (bands at 3 k-points) to 23 s (bands at 90 k-points) on 4 vCPUs (AMD EPYC), summing to 77 s.", "Gaussian-process model of a hybrid's correction to the bands, 3 runs: 1 to 2 s each on 4 vCPUs (AMD EPYC), summing to 5 s.", "HSE06+SOC single point with band energies, 2 runs (4 atoms, 64 k-points, light settings): 48 s (bands at 20 k-points) and 59 s (bands at 28 k-points) on 16 vCPUs (AMD EPYC).", "BoltzTraP2, band interpolation and Boltzmann transport (4 atoms, 12 bands, 196 irreducible k-points): 19 s on 4 vCPUs (AMD EPYC).", "BoltzTraP2, band interpolation and search for valleys (4 atoms, 12 bands, 196 irreducible k-points): 15 s on 4 vCPUs (AMD EPYC).", "Together these used 38 vCPU-minutes."]}}